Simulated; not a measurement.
{"formula": "MoNi4Pt3", "space_group": "Immm", "property": "electric field gradients and quadrupole couplings", "method": {"name": "r²SCAN", "program": "our DFT code", "known_error": "These runs use our DFT code's usual PAW data, as the ground state did."}, "notes": ["The gradients are for atoms at rest. Vzz is the tensor's principal value of largest size. A coupling is the size of eQVzz/h, for the isotope's tabulated quadrupole moment Q (Stone, IAEA, INDC(NDS)-0833, 2021). A site's number counts its element's sites in the structure's order.", "Spin–orbit coupling is left out, which can move the gradients at and beside Pt. In our tests it moved some heavy elements' by next to nothing, and Bi's in Bi₂Se₃ by over half.", "The gradients are those of the magnetic state, whose order, uneven filling of the orbitals or slight distortion can give a site a gradient or an asymmetry that the structure's symmetry forbids. Where it makes a site's atoms differ, the largest is given. An NQR line leaves out the hyperfine field of that order, which would split it.", "The remaining notes are on the crystal's structure and ground state.", "r²SCAN can give a metal moments that are too large, or that the real one lacks, and can choose the wrong order."], "caution": "Some of these results are doubtful; see the notes after them.", "structure": {"cell": {"a": 3.731, "b": 3.782, "c": 14.81}, "sites": [["Mo", "2a", 0, 0, 0], ["Ni", "4i", 0, 0, 0.2535], ["Ni", "4j", 0.5, 0, 0.3721], ["Pt", "2c", 0.5, 0.5, 0], ["Pt", "4j", 0.5, 0, 0.1324]], "relaxed_in": "r²SCAN", "starting_structure": "a calculated one from the Alexandria database"}, "values": {"sites": {"Mo": {"Vzz_1e21_V_per_m2": -1.8, "asymmetry": 0.89, "isotope": "95Mo", "quadrupole_coupling_size_MHz": 0.957, "highest_NQR_line_MHz": 0.258}, "Ni1": {"Vzz_1e21_V_per_m2": 1.52, "asymmetry": 0.04, "isotope": "61Ni", "quadrupole_coupling_size_MHz": 5.94, "highest_NQR_line_MHz": 2.97}, "Ni2": {"Vzz_1e21_V_per_m2": -0.38, "asymmetry": 0.64, "isotope": "61Ni", "quadrupole_coupling_size_MHz": 1.5, "highest_NQR_line_MHz": 0.799}, "Pt1": {"Vzz_1e21_V_per_m2": 5.39, "asymmetry": 0.9, "Vzz_axis": "along a"}, "Pt2": {"Vzz_1e21_V_per_m2": 2.76, "asymmetry": 0.24, "Vzz_axis": "along a"}}}, "ground_state": {"method": "r²SCAN", "program": "our DFT code", "energy_above_hull_meV_per_atom": 97, "magnetic_order": "ferromagnetic", "kind_of_order_is_decided_in_this_method": false}, "notes_on_the_results": {"notes": ["By Löwdin's projections in our DFT code, Pt1's d orbitals hold 8.88 electrons, and dxy + dx²−y² − (dxz + dyz)/2 − dz² is +0.04, with z along the axis of Vzz; Pt2's d orbitals hold 8.97 electrons, and dxy + dx²−y² − (dxz + dyz)/2 − dz² is 0.00, with z along the axis of Vzz. These counts move charge from anions to cations, so they compare only between sites with like neighbours, and to about 0.03 electron. A positive imbalance makes Vzz more positive, but uneven p orbitals, which aren't counted, often outweigh it.", "The gradient at Pt1 and Pt2 is what is left of large parts that cancel.", "The gradient at Ni1 and Ni2 is less sure than the known error says. In our repeats of gradients over 0.3 × 10²¹ V/m² that passed our other checks, our DFT code's and VASP's sizes differed by over a quarter at 17 of 48 sites of Ni, against 4% of the sites of most other elements.", "At Mo, Ni1 and Ni2, a coarser mesh of k-points may change the gradient by up to a quarter, or by 0.04 × 10²¹ V/m² where it is small.", "We haven't compared a gradient at Pt1 and Pt2 with measurement, so the known error doesn't cover it.", "Where the asymmetry is near 1, Vzz's sign and axis say little.", "The remaining notes are on the crystal's structure and ground state.", "The magnetic order is undecided, since the lowest states are too close to rank with confidence."]}, "run_times": {"this_property": ["Our DFT code, r²SCAN single point with electric field gradients (8 atoms, 3,888 k-points, spin-polarised): 2.6 min on 16 vCPUs (Intel Xeon).", "Our DFT code, r²SCAN single point with electric field gradients on a coarser k-mesh as a check (8 atoms, 1,728 k-points, spin-polarised): 84 s on 16 vCPUs (Intel Xeon).", "Our DFT code, r²SCAN single point (8 atoms, 1,024 k-points, spin-polarised): 82 s on 16 vCPUs (Intel Xeon).", "Together these used 85 vCPU-minutes."]}}